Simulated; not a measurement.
{"formula": "LaBi3Te6", "space_group": "P2_1/m", "property": "point defect", "of": {"defect": "Gd on La's site"}, "method": {"name": "r²SCAN+rVV10 supercell at one k-point, searched from several starting structures in PBEsol, corrected for its size, and set against HSE06's band edges, with the 4f electrons of Gd held in the core, as many as Gd³⁺ has, but put in the valence for a final correction to the energy", "program": "VASP 6.6.1, with our DFT code for the band edges and the permittivity, and pydefect 0.10.1 for the correction", "known_error": "This sort of defect wasn't checked systematically, but donors' levels deeper than 0.1 eV were 0.4 eV from measured ones on average, and anion vacancies' 0.6 eV; any level at which the 4f shell of Gd gains or loses an electron is missing, and so is any charge that needs one; formation energies were 0.5 eV off for Schottky and Frenkel pairs, nearly all in halides, and a like calculation of neutral oxygen vacancies was 0.8 eV off. The correction for Gd's 4f electrons hasn't been checked against measurement."}, "notes": ["Charges from +2 to −2 were calculated, in a supercell of 60 atoms whose images lie 13.1 Å apart. There, at one mean-value k-point, away from Γ, VASP relaxed 16 defect structures with PBEsol, and then, with r²SCAN+rVV10, the best at each charge that the defect held. A relaxation stops, often at its first step in the second functional, once it is predicted to gain under 4 meV more in the first or 8 meV in the second, and that gain is counted. One that runs out of steps may have up to 50 meV left. The size correction (after Kumagai and Oba) uses a static permittivity of 25 to 43 by axis.", "The remaining notes are on the crystal's structure and ground state.", "The ground state's band edges weren't searched for again with spin–orbit coupling, so its gap with that may be too wide. The ground state's two gaps alone don't show whether spin–orbit coupling has inverted the bands.", "Without spin–orbit coupling, the gap in r²SCAN+rVV10 of a compound of Pb, Bi or Po can be far wider than the real one, as it is in PbTe and Bi₂Te₃.", "With spin–orbit coupling a gap in r²SCAN+rVV10 is usually too narrow, unless the bands are inverted, so it needn't be nearer the real one than the gap without."], "caution": "Some of these results are doubtful; see the notes after them.", "structure": {"cell": {"a": 13.141, "b": 4.403, "c": 13.132, "beta": 110.34}, "sites": [["La", "2e", 0.1959, 0.25, 0.0437], ["Bi", "2e", 0.3423, 0.25, 0.4501], ["Bi", "2e", 0.6028, 0.25, 0.1483], ["Bi", "2e", 0.9598, 0.25, 0.6953], ["Te", "2e", 0.1217, 0.25, 0.4759], ["Te", "2e", 0.2342, 0.25, 0.8005], ["Te", "2e", 0.5626, 0.25, 0.3862], ["Te", "2e", 0.6011, 0.25, 0.9201], ["Te", "2e", 0.7577, 0.25, 0.7478], ["Te", "2e", 0.9721, 0.25, 0.1081]], "relaxed_in": "r²SCAN+rVV10", "starting_structure": "a calculated one from the Alexandria database"}, "values": {"host_band_gap_eV": 1.13, "stable_charges": [0], "transition_levels": [], "formation_energy_with_fermi_level_at_valence_band_top_eV": {"+2": null, "+1": 0.24, "0": 0.12}, "formation_energy_with_fermi_level_in_mid_gap_eV": 0.12, "growth_for_these_energies": {"favours_the_defect": "most", "chemical_potentials_from_elements_at_0_K_eV": {"Gd": -3.49, "La": -4.09}, "in_equilibrium_with": ["the phases into which the crystal would decompose, in its place", "solid Bi₄Te₃ from the Materials Project", "solid Bi₂Te₃ from the Materials Project", "solid La₆Te₁₁ from our own calculations", "solid Gd₂Te₃ from the Materials Project"]}}, "ground_state": {"method": "r²SCAN+rVV10", "program": "our DFT code", "energy_above_hull_meV_per_atom": 27, "magnetic_order": "none"}, "notes_on_the_results": {"notes": ["Aligned by the mean electrostatic potential, HSE06's valence-band top lies 0.15 eV below r²SCAN+rVV10's, and its conduction-band bottom 0.08 eV above r²SCAN+rVV10's, whose gap is 0.90 eV with the supercell's settings. These values leave out spin–orbit coupling, which narrows the ground state's gap by 0.79 eV. Unless it is said below, a deep level stays put while those edges move, so its depth changes by that edge's shift.", "The defect is neutral at every Fermi level, with no level in the gap. No positive state was found to be stable in the gap (though the crossing (+1/0) lies only 0.13 eV inside the valence band).", "At a charge of 0, it has 8 Te at 3.17 to 3.34 Å, where La had 8 Te at 3.26 to 3.40 Å.", "These energies put the crystal 27 meV per atom above its competing phases of other formulas, which is within the functional's error, so it is taken as level with them, which narrows the chemical potentials' range or fixes them.", "The 4f electrons of Gd are held in the core, so any band edge, level or trapping that they would bring is left out. But the competing phases have those electrons in the valence. So VASP repeated the finished supercell that way at a charge of 0, with the atoms held and seven more unpaired electrons, and likewise the ferromagnetic metal. That moved the formation energy by +0.13 eV at 0, which the energies here include. The change at 0 is taken to hold at charges of +2 and +1 too, where Gd's own state is much the same.", "At a charge of +2 and +1, where it isn't stable, the last carriers may be the band's own, which only so small a cell holds near the defect. An electron that might trap itself beside it wasn't sought. Only the nearest neighbours are listed, so longer bonds may be left out.", "With two or more holes, this defect may have a lower structure than the search found, since the atoms around it can then bond or move in more ways than were tried. So the values that this is likeliest to change aren't given, and the others are for the structures that were found."]}, "run_times": {"this_property": ["Our DFT code, r²SCAN single point (20 atoms, 18 k-points): 17 s on 4 vCPUs (AMD EPYC).", "Our DFT code, r²SCAN single point (20 atoms, 56 k-points): 16 s on 16 vCPUs (AMD EPYC).", "Our DFT code, r²SCAN single point with band energies, 4 runs (20 atoms): from 13 s (36 k-points, bands at 4 k-points) to 28 s (18 k-points, bands at 45 k-points) on 16 vCPUs (AMD EPYC), summing to 90 s.", "Our DFT code, HSE06 single point with band energies (20 atoms, 18 k-points, bands at 3 k-points): 6.2 min on 32 vCPUs (AMD EPYC).", "Our DFT code, r²SCAN DFPT Γ-point phonons, permittivity and Born charges with their ground state (20 atoms, 36 k-points, 256-point k-mesh for the field's response in a reduced basis): 54 min on 16 vCPUs (AMD EPYC).", "Our DFT code, r²SCAN DFPT permittivity and Born charges with their ground state (20 atoms, 140 k-points, further k-points of its own for the field's response): 6.6 min on 16 vCPUs (AMD EPYC).", "pydefect, finite-size charge corrections, 16 runs: 2 to 3 s each on 4 vCPUs (Intel Xeon), summing to 33 s.", "Its runs, timed or not, include those on the perfect crystal, and any on an element, but not those behind its hull of competing phases."]}}